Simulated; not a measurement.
{"reaction": "InMe2(SMe) → InMe2 + SMe", "what": "Loss of SMe from (methanethiolato)dimethylindium as a radical, in the gas", "ligands": {"Me": "methyl", "SMe": "methanethiolato"}, "about": "Each species is calculated as one uncharged molecule in vacuum, in its lowest form found, whatever its form in a real solid, liquid or vapour. Molecules are chosen to fill series, and some have never been made.", "series": ["Loss of SMe from MMe2(SMe) as a radical, in the gas", "Loss of X from InMe2X as a radical, in the gas", "Loss of SMe from In(SMe)Z2 as a radical, in the gas"], "method": {"program": "The DFT code, in Gaussian basis sets, with all electrons and scalar relativity (X2C).", "structures": "Shapes, conformers and spins were searched with the learned potential OrbMol-v2. The lowest few of each spin were then relaxed in PBE0-D3(BJ), which also gave the harmonic vibrations. That used x2c-TZVPPall on C and H, and the energies' basis on other atoms.", "energies": "Single points on those structures, each with a search for lower electronic states, in x2c-TZVPPall (quadruple zeta from K on) with added diffuse functions, and with no counterpoise correction. Open shells are unrestricted, and so is a singlet where that lowers it. Each species has the spin that is lowest in ωB97M-V, which is the main method. ωB97M(2) is a double hybrid.", "CCSD(T)": "On restricted Hartree–Fock orbitals, in x2c-TZVPPall, plus MP2's change on going to x2c-QZVPPall with added diffuse functions. Hf to Hg instead have cc-pwCVTZ-PP and cc-pwCVQZ-PP, with core potentials. The valence is correlated, with any shells just under it, and the rest is frozen. It isn't extrapolated to a complete basis.", "thermal_terms": "An ideal gas at 1 bar, of rigid rotors with PBE0-D3(BJ)'s unscaled harmonic vibrations. The entropy of modes under about 100 cm⁻¹ is damped by Grimme's formula. Only one conformer counts, so entropies and free energies of floppy molecules are rough. All the methods share these terms, and the spin–orbit shift.", "charges_and_bond_orders": "Intrinsic charges and spin populations come from the DFT code's own form of intrinsic atomic orbitals, and bond orders are Wiberg–Mayer indices in similar orbitals.", "spin_orbit_coupling": "Its shift is that of self-consistent two-component PBE0, in a triple-zeta basis with spin–orbit core potentials on heavy atoms. A light degenerate radical has its first-order lowering instead, and a free F, Cl or Br atom has its hydride's shift plus that lowering (an atom's from the DFT code's built-in PBE atom)."}, "check_against_measurements": "This reaction counts as unchecked, as the check had too few cases like it. On 36 measured main-group bond enthalpies (nearly all to H, halogens or alkyls, and none of them to Ga or In), ωB97M-V is off by a mean of 10 kJ/mol (3.1%), and passes the marks that were set beforehand.", "check_of_the_search": "Of 139 random reactions that were searched again, with 2.5 times the effort and other random starts, 0 of 263 species and 2 of 32 saddles came out over 4 kJ/mol lower. The largest fall in a barrier was 41 kJ/mol (13%). The reaction enthalpies moved by a mean of 0.1 kJ/mol (0.04%). That leaves out 1 whose repeat hadn't ended.", "products_less_reactants": {"enthalpy_at_298_K_kJ_per_mol": {"ωB97M-V": 305.5, "PBE0-D3(BJ)": 297.9, "r²SCAN-D4": 291.8, "ωB97M(2)": 308.0, "CCSD(T)": 305.4}, "agreement": "The 5 values agree on its sign. They span 16 kJ/mol, or 5% of ωB97M-V's.", "its_parts_kJ_per_mol": {"ωB97M-V electronic energy": 319.7, "spin–orbit shift": -2.3, "PBE0-D3(BJ) zero-point energy": -12.9, "heating to 298 K": 1.0}, "PBE0-D3(BJ)_entropy_at_298_K_J_per_mol_K": 157, "ωB97M-V_Gibbs_energy_at_1_bar_kJ_per_mol": {"298 K": 259, "500 K": 224, "700 K": 190}, "D3(BJ)_dispersion's_part_of_PBE0's_value_kJ_per_mol": 9.0}, "the_broken_bond_in_PBE0-D3(BJ)": {"ligand": "SMe", "distances_Å": {"In–S": 2.401}, "bond_order": 1.01, "relaxed_force_constant_N_per_m": 168, "ligand's_intrinsic_charge_e": -0.28, "ligand's_Bader_charge_e": -0.49, "electronic_energy_to_part_the_unrelaxed_fragments_kJ_per_mol": 318, "their_relaxation_afterwards_kJ_per_mol": {"the rest": -6, "the ligand": -2}}, "ceilings_on_the_rate": {"method": "A rough ceiling, as no path was searched: the equilibrium constant, times the rate at which the two products would rejoin if every collision of hard spheres 5 Å across did so, and at most kT/h. A barrier to rejoining, a change of spin or the need to line up makes the real rate lower, perhaps by powers of ten. It's the forward rate alone, in the high-pressure limit, so a small molecule at a reactor's pressure can be far slower, and a surface far faster. The rates aren't checked against measurements, and an error of 10 kJ/mol changes one 8-fold at 300 °C. The methods share their entropies, whose error can be tenfold too, and isn't in the spread.", "200 °C": {"log10_of_the_rate_per_s": {"ωB97M-V": -15.4, "PBE0-D3(BJ)": -14.6, "r²SCAN-D4": -13.9, "ωB97M(2)": -15.7, "CCSD(T)": -15.4}, "spread_across_methods_in_powers_of_ten": 1.8, "in_ωB97M-V": {"set_by": "the products' parting", "ΔH_kJ_per_mol": 304, "log10_of_the_prefactor_of_exp(−ΔH/RT)_per_s": 18.2}}, "300 °C": {"log10_of_the_rate_per_s": {"ωB97M-V": -9.5, "PBE0-D3(BJ)": -8.8, "r²SCAN-D4": -8.3, "ωB97M(2)": -9.7, "CCSD(T)": -9.5}, "spread_across_methods_in_powers_of_ten": 1.5, "in_ωB97M-V": {"set_by": "the products' parting", "ΔH_kJ_per_mol": 304, "log10_of_the_prefactor_of_exp(−ΔH/RT)_per_s": 18.2}}, "400 °C": {"log10_of_the_rate_per_s": {"ωB97M-V": -5.4, "PBE0-D3(BJ)": -4.8, "r²SCAN-D4": -4.3, "ωB97M(2)": -5.5, "CCSD(T)": -5.3}, "spread_across_methods_in_powers_of_ten": 1.3, "in_ωB97M-V": {"set_by": "the products' parting", "ΔH_kJ_per_mol": 303, "log10_of_the_prefactor_of_exp(−ΔH/RT)_per_s": 18.1}}}, "species": [{"species": "InMe2(SMe)", "name": "(methanethiolato)dimethylindium", "formula": "C3H9InS", "spin": "singlet", "starts_relaxed": {"by the learned potential": 24, "by DFT, until clearly higher": 1}, "in_PBE0-D3(BJ)": {"bonds_to_the_centre": [{"ligand": "Me", "count": 2, "distances_Å": {"In–C": 2.151}, "bond_order": 0.85, "relaxed_force_constant_N_per_m": 191, "ligand's_intrinsic_charge_e": -0.31}, {"ligand": "SMe", "count": 1, "distances_Å": {"In–S": 2.401}, "bond_order": 1.01, "relaxed_force_constant_N_per_m": 168, "ligand's_intrinsic_charge_e": -0.28}], "angles_degrees": {"C–In–C": [131], "C–In–S": [114, 115]}, "centre's_charge_e": {"intrinsic": 0.88, "Bader": 1.23}, "dipole_moment_D": 2.19, "highest_filled_level_eV": -6.49, "orbital_gap_eV": 5.56, "zero_point_energy_kJ_per_mol": 287.5, "entropy_at_298_K_J_per_mol_K": 427, "strongest_harmonic_infrared_bands_[cm⁻¹,km/mol]": [[340, 39], [525, 37], [713, 32], [741, 78], [3061, 53]], "atoms_Å": "In 0.000 0.000 0.000; C 1.341 -1.181 -1.198; H 0.912 -2.173 -1.352; H 2.314 -1.287 -0.721; H 1.469 -0.714 -2.175; C 0.193 0.791 1.987; H 1.232 0.790 2.315; H -0.393 0.179 2.674; H -0.196 1.808 2.019; C -1.892 -0.316 -2.695; S -2.085 0.503 -1.081; H -1.072 0.116 -3.266; H -2.817 -0.162 -3.248; H -1.730 -1.387 -2.584"}}, {"species": "InMe2", "name": "dimethylindium", "formula": "C2H6In", "spin": "doublet", "⟨S²⟩_in_ωB97M-V": 0.754, "starts_relaxed": {"by the learned potential": 16, "by DFT, until clearly higher": 1}, "in_PBE0-D3(BJ)": {"bonds_to_the_centre": [{"ligand": "Me", "count": 2, "distances_Å": {"In–C": 2.196}, "bond_order": 0.87, "relaxed_force_constant_N_per_m": 154, "ligand's_intrinsic_charge_e": -0.31}], "angles_degrees": {"C–In–C": [118]}, "centre's_charge_e": {"intrinsic": 0.63, "Bader": 0.77}, "centre's_intrinsic_spin_population": 0.71, "dipole_moment_D": 0.25, "highest_filled_level_eV": -4.88, "orbital_gap_eV": 2.68, "zero_point_energy_kJ_per_mol": 181.3, "entropy_at_298_K_J_per_mol_K": 340, "strongest_harmonic_infrared_bands_[cm⁻¹,km/mol]": [[467, 48], [718, 47], [3043, 39], [3134, 24], [3164, 14]], "atoms_Å": "In 0.000 0.000 0.000; C 1.225 0.946 -1.559; H 1.843 1.720 -1.097; H 1.878 0.186 -1.992; H 0.613 1.384 -2.345; C 0.968 -0.555 1.892; H 0.259 -0.539 2.718; H 1.372 -1.564 1.794; H 1.788 0.138 2.093"}}, {"species": "SMe", "name": "methanethiyl radical", "formula": "CH3S", "smiles": "C[S]", "spin": "doublet", "⟨S²⟩_in_ωB97M-V": 0.753}], "run_times": ["search over shapes, conformers and spins, with the learned potential OrbMol-v2, 3 runs (5 to 14 atoms): 11 to 85 s each on 4 vCPUs (AMD EPYC, Intel Xeon).", "PBE0-D3(BJ) relaxations and vibrations, in the DFT code (14 atoms): 112 s on 8 vCPUs (AMD EPYC).", "single points in four functionals, with PBE0's charges and bond orders, in the DFT code (14 atoms): 81 s on 8 vCPUs (AMD EPYC).", "PBE0-D3(BJ) relaxations and vibrations, in the DFT code, 2 runs (5 to 9 atoms): 32 to 76 s each on 4 vCPUs (AMD EPYC).", "single points in four functionals, with PBE0's charges and bond orders, in the DFT code, 2 runs (5 to 9 atoms): 24 to 70 s each on 4 vCPUs (AMD EPYC).", "PBE0 single points without and with spin–orbit coupling, in the DFT code, 3 runs (5 to 14 atoms): 11 to 22 s each on 4 vCPUs (AMD EPYC).", "CCSD(T) in a triple-zeta basis, and MP2 in a quadruple-zeta one, in the DFT code (14 atoms): 67 s on 16 vCPUs (Intel Xeon).", "CCSD(T) in a triple-zeta basis, and MP2 in a quadruple-zeta one, in the DFT code (9 atoms): 49 s on 8 vCPUs (AMD EPYC).", "CCSD(T) in a triple-zeta basis, and MP2 in a quadruple-zeta one, in the DFT code (5 atoms): 15 s on 4 vCPUs (AMD EPYC).", "PBE0-D3(BJ) single points of the two unrelaxed fragments, in the DFT code (9 atoms): 12 s on 4 vCPUs (AMD EPYC)."]}